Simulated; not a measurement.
{"formula": "TiSe2", "space_group": "P-3m1", "property": "the optical frequencies, with the atoms that move in each", "method": {"name": "lattice dynamics at Γ, starting from the crystal as relaxed in vdW-DF3-opt2", "program": "VASP 6.6.1", "run_in": "vdW-DF3-opt2", "as_run": ["VASP calculated the vibrations at Γ from displacements in vdW-DF3-opt2, for the relaxed crystal."], "in_general": "The harmonic frequencies at the zone centre of the primitive cell are calculated in the ground state's own method and magnetic order, for a metal or an insulator. They leave out the longitudinal shift, anharmonicity and the rest of the zone, so they can't show that a crystal is stable. Against 15 or more crystals' measurements, r²SCAN's and HSE06's highest frequency was typically 2 or 3% off, more if soft. Our DFT code gives the force constants, or VASP the forces on displaced atoms, from which our own scripts take them. The scripts impose the crystal's symmetry and the acoustic sum rule, and find the modes."}, "notes": ["VASP calculated the vibrations at Γ from displacements in vdW-DF3-opt2, for the relaxed crystal."], "structure": {"cell": {"a": 3.511, "c": 5.966}, "sites": [["Ti", "1a", 0, 0, 0], ["Se", "2d", "1/3", "2/3", 0.2595]], "relaxed_in": "vdW-DF3-opt2", "starting_structure": "a measured one from the Crystallography Open Database"}, "values": {"lowest_optical_vibration_at_Γ_in_cm⁻¹": 139, "highest_vibration_at_Γ_without_the_longitudinal_shift_in_cm⁻¹": 298}, "notes_on_the_results": {"notes": ["Optical vibrations at Γ in cm⁻¹, each with the element that has the largest share of its kinetic energy: 139 (×2, 100% Se), 151 (×2, 77% Ti), 199 (100% Se), 298 (77% Ti).", "Each element's frequency in cm⁻¹, if one of its atoms moved in every primitive cell, all in step, with the other atoms held, as a root mean square over sites and directions: Ti 186 and Se 135. That leaves out the forces between an atom and its own copies, the nearest 3.5 Å away, so an atom that moved alone could be far faster. The root mean square of all the frequencies at Γ, with the three acoustic ones as zero, is 154 cm⁻¹."]}, "run_times": {"this_calculation": ["VASP, vdW-DF3-opt2 forces in one displaced cell for Γ phonons, 3 runs (3 atoms, 3,600 k-points): 2.2 to 3.0 min each on 16 vCPUs (AMD EPYC), summing to 7.5 min."]}}